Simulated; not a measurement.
{"formula": "La2NiGa", "space_group": "P2_1/m", "property": "electric field gradients and quadrupole couplings", "method": {"name": "r²SCAN", "program": "our DFT code", "known_error": "In our tests on 74 crystals, 83 quadrupole couplings of various elements lay typically 10% from the measured ones, and within 25% four times in five, though small ones can be far off."}, "notes": ["The gradients are for atoms at rest. Vzz is the tensor's principal value of largest size. A coupling is the size of eQVzz/h, for the isotope's tabulated quadrupole moment Q (Stone, IAEA, INDC(NDS)-0833, 2021). A site's number counts its element's sites in the structure's order.", "The gradient at Ni is less sure than the known error says. In our repeats of gradients over 0.3 × 10²¹ V/m² that passed our other checks, our DFT code's and VASP's sizes differed by over a quarter at 17 of 48 sites of Ni and 12 of 44 of Ir, against 4% of all others."], "caution": "Some of these results are doubtful; see the notes after them.", "values": {"sites": {"La1": {"Vzz_1e21_V_per_m2": 12.4, "asymmetry": 0.38, "isotope": "139La", "quadrupole_coupling_size_MHz": 61.8, "highest_NQR_line_MHz": 13.0}, "La2": {"Vzz_1e21_V_per_m2": 7.26, "asymmetry": 0.78, "isotope": "139La", "quadrupole_coupling_size_MHz": 36.2, "highest_NQR_line_MHz": 7.25}, "Ni": {"Vzz_1e21_V_per_m2": 8.86, "asymmetry": 0.71, "isotope": "61Ni", "quadrupole_coupling_size_MHz": 34.7, "highest_NQR_line_MHz": 18.8}, "Ga": {"Vzz_1e21_V_per_m2": 4.89, "asymmetry": 0.52, "Vzz_axis": "at 87° to its shortest bond (to Ni)", "isotope": "69Ga", "quadrupole_coupling_size_MHz": 20.2, "highest_NQR_line_MHz": 10.5}}}, "structure": {"cell": {"a": 6.106, "b": 4.547, "c": 7.953, "beta": 112.17}, "sites": [["La", "2e", 0.1868, 0.25, 0.4348], ["La", "2e", 0.7401, 0.25, 0.9425], ["Ni", "2e", 0.2307, 0.25, 0.7776], ["Ga", "2e", 0.6125, 0.25, 0.2766]], "relaxed_in": "r²SCAN", "starting_structure": "a guess, made by putting other elements into a known structure and scaling its cell"}, "ground_state": {"method": "r²SCAN", "program": "our DFT code", "energy_above_hull_meV_per_atom": 52, "magnetic_order": "none"}, "notes_on_the_results": {"notes": ["By Löwdin's projections, Ga's p orbital along the axis of Vzz holds 0.76 electrons, and the two across it 0.85 each on average. These counts move charge from anions to cations, so they compare only between sites with like neighbours, and to about 0.03 electron. In our tests an imbalance of under 0.2 electron followed the gradient poorly.", "At La1, La2 and Ni, a coarser mesh of k-points may change the gradient by up to a quarter, or by 0.04 × 10²¹ V/m² where it is small.", "The remaining notes are on the crystal's structure and ground state.", "The crystal's relaxation moved far from the starting structure.", "Started from a learned potential's guess instead, DFT relaxes the crystal into another form, with space group P2_1/m and 25.31 Å³ per atom, which is 5 meV per atom lower.", "Another structure of this formula, one from Alexandria in space group P2_1/m too but with its atoms arranged differently, lies 38 meV per atom below the crystal."]}, "run_times": {"this_property": ["Our DFT code, r²SCAN single point with electric field gradients, 2 runs (8 atoms): 13 s (972 k-points) and 25 s (1,944 k-points) on 16 vCPUs (AMD EPYC).", "Our DFT code, r²SCAN single point (8 atoms, 420 k-points): 9 s on 16 vCPUs (AMD EPYC).", "Together these used 13 vCPU-minutes."]}}